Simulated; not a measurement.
{"formula": "Sc2AgIn5", "space_group": "Pbam", "property": "electric field gradients and quadrupole couplings", "method": {"name": "r²SCAN", "program": "dft", "known_error": "In our tests on 74 crystals, 83 quadrupole couplings of various elements lay typically 10% from the measured ones, and within 25% four times in five, though small ones can be far off."}, "notes": ["The gradients are for atoms at rest. Vzz is the tensor's principal value of largest size. A coupling is the size of eQVzz/h, for the isotope's tabulated quadrupole moment Q (Stone, IAEA, INDC(NDS)-0833, 2021). A site's number counts its element's sites in the structure's order.", "Spin–orbit coupling is left out, which can move the gradients at and beside In. In our tests it moved some heavy elements' by next to nothing, and Bi's in Bi₂Se₃ by over half."], "caution": "Some of these results are doubtful; see the notes after them.", "structure": {"cell": {"a": 6.237, "b": 12.461, "c": 4.456}, "sites": [["Sc", "4g", 0.2273, 0.3689, 0], ["Ag", "2b", 0, 0, 0.5], ["In", "2d", 0, 0.5, 0.5], ["In", "4g", 0.2238, 0.115, 0], ["In", "4h", 0.0157, 0.7575, 0.5]], "relaxed_in": "r²SCAN", "starting_structure": "a guess, made by putting other elements into another crystal's structure, and relaxing or resizing it with learned potentials"}, "values": {"sites": {"Sc": {"Vzz_1e21_V_per_m2": 0.09, "asymmetry": 0.81, "isotope": "45Sc", "quadrupole_coupling_size_MHz": 0.482, "highest_NQR_line_MHz": 0.096}, "Ag": {"Vzz_1e21_V_per_m2": 3.05, "asymmetry": 0.33}, "In1": {"Vzz_1e21_V_per_m2": 10.8, "asymmetry": 0.05, "Vzz_axis": "at 85° to its shortest bond (to Sc)", "isotope": "115In", "quadrupole_coupling_size_MHz": 202, "highest_NQR_line_MHz": 33.6}, "In2": {"Vzz_1e21_V_per_m2": 9.54, "asymmetry": 0.16, "Vzz_axis": "along c", "isotope": "115In", "quadrupole_coupling_size_MHz": 178, "highest_NQR_line_MHz": 29.6}, "In3": {"Vzz_1e21_V_per_m2": 10.6, "asymmetry": 0.0, "Vzz_axis": "at 45° to its shortest bond (to Ag)", "isotope": "115In", "quadrupole_coupling_size_MHz": 198, "highest_NQR_line_MHz": 33.1}}}, "ground_state": {"method": "r²SCAN", "program": "dft", "energy_above_hull_meV_per_atom": 0, "magnetic_order": "none"}, "notes_on_the_results": {"notes": ["By Löwdin's projections, In1's p orbital along the axis of Vzz holds 0.63 electrons, and the two across it 0.81 each on average; In2's p orbital along the axis of Vzz holds 0.65 electrons, and the two across it 0.81 each on average; In3's p orbital along the axis of Vzz holds 0.62 electrons, and the two across it 0.80 each on average. These counts move charge from anions to cations, so they compare only between sites with like neighbours, and to about 0.03 electron. In our tests an imbalance of under 0.2 electron followed the gradient poorly.", "At Sc and Ag, a coarser mesh of k-points may change the gradient by up to a quarter, or by 0.04 × 10²¹ V/m² where it is small.", "Where the asymmetry is near 1, Vzz's sign and axis say little."]}, "run_times": {"this_property": ["r²SCAN single point with electric field gradients, 2 runs (16 atoms): 13 s (252 k-points) and 23 s (560 k-points) on 16 vCPUs (AMD EPYC).", "r²SCAN single point (16 atoms, 252 k-points): 22 s on 16 vCPUs (AMD EPYC).", "Together these used 15 vCPU-minutes."]}}